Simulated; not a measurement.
{"property": "binding of a point defect to a dislocation", "host": "Ge", "host_structure": "diamond-cubic", "dislocation": "Lomer edge dislocation", "burgers_vector": "1/2⟨110⟩, 4.02 Å long", "line": "⟨110⟩", "glide_plane": "{001}", "form": "5/7 ring (rings as seen along the line)", "defect": "N in place of Ge", "series": ["Substitutes for Ge, and its vacancy, at the Lomer edge dislocation in Ge, by defect", "N in place of Ge at the dislocations of Ge, by dislocation", "Substitutional N at the Lomer edge dislocation in diamond-cubic elements, by host"], "definition": "The defect's energy in the perfect crystal less that at its best place found at the core, each over the same cell without it, so that a positive value means attraction. The defect is defined by the atoms added and removed, and may take any shape. The main value has the Fermi level 12% of the way up each method's own gap, which is about as near to the middle as the clean cores stay neutral in HSE06, and on each side the charge that HSE06 makes stable there, among those found. The cores' own bands keep their filling.", "cell": "A periodic cell of 560 atoms, 16.1 Å long along the line, has two straight dislocations of opposite sign. Each lies 20 Å from the nearest other, and the cell was strained to cancel its mean stress, except along the line. One dislocation takes the defect.", "method": "Plane-wave PAW DFT in our DFT code, at 0 K, with no vibrations or spin–orbit coupling. Every run has a cutoff of 330 eV (the middle of its fade, and below the program's default for many elements), with our DFT code's larger frozen core for Ge, and Gaussian smearing of 0.01 eV. r²SCAN relaxed the structures, at its own lattice. The values in HSE06 and a dielectric-dependent r²SCAN hybrid (5.6% exact exchange, which is 1/ε∞ in r²SCAN) are single points on those. Each supercell's energy follows our DFT code's search for lower electronic states, magnetic ones included. The reference is a perfect supercell of 576 atoms with the same length along the line. Forces are under 0.02 eV/Å, at the k-point (¼, ¼, ¼). Charged cells have Kumagai and Oba's correction, with r²SCAN's static permittivity (a mean of 17.7), and the two cells are aligned by the potential at the atoms farthest from the cores. A charge counts only where our own test finds its carriers bound to the defect, and not spread through the cell or along a core. A carrier that only a hybrid's own relaxation would trap is missed.", "search": "At the core the learned potential PET-MAD made 60 relaxations, from unlike sites and from random leaps. At each charge of the main search another learned potential relaxed 40 starts. DFT relaxed 7 structures: the lowest of those and some sites picked for their strain or bonding, and at other charges its own lowest and some with a bond opened. The perfect crystal was searched likewise, with 9 in DFT.", "known_errors": "This kind of calculation missed its small check against measurements. In Si, r²SCAN binds neutral O 44% and neutral B 90% more strongly than measured, and neutral Au 53% more weakly, though measurements average over sites. A weaker check of sites, mostly against images of nitride alloys, passed with 9 of 10: in eight cases in GaN, AlN and diamond (four from one experiment) r²SCAN puts the solute on the observed side of the core, as its size alone would, and in GaN it picks the dislocation that gathers more Al, but not the one that gathers more Mg. Binding energies in other hosts, and the charge levels, are unchecked. In 15 repeats, a cell with 1.8 times the atoms changed r²SCAN's binding by 0.025 eV (3%) on average, and by up to 0.08 eV (20%) for a charged dopant in GaAs. In 5, a longer line changed it by 0.016 eV (1%) on average. In 29 random cases, two searches from different seeds, one twice as wide and neither with exchanges of atoms, gave main values within 0.05 eV in 25. For a vacancy and an interstitial in SiC they differed by 0.6 and 0.7 eV (19 and 66%). In 6 cases the energy at some charge differed by over 0.1 eV, so the other charges and the levels are less sure. On 67 bindings in 14 semiconductors, r²SCAN in VASP differed by 0.024 eV (2%) on average, and at most by 0.18 eV (43%), for Cu in InP. That leaves out five in which VASP ended in another spin state, and those in which it gave no value. In 58 tests of r²SCAN, PBEsol and RPBE on small cells, these settings gave forces within 0.5% of those at 600 eV with the default cores.", "doubts": ["Some of these results are doubtful; see the notes after them."], "charge": {"at_the_core": 1, "in_the_perfect_crystal": 1}, "binding_energy_eV": {"r²SCAN": 2.02, "HSE06": 2.14, "dielectric-dependent r²SCAN hybrid": 2.08}, "agreement": "All find attraction. They span 0.12 eV, or 6% of their mean size.", "second_code": {"about": "r²SCAN single points on the same structures and k-points, in VASP at 520 eV with its own PAW files and from the same starting moments, with the charge +1 on both sides.", "binding_eV": {"VASP": 2.03, "our DFT code": 2.02}}, "by_charge": {"+1": {"r²SCAN at the core": "4 Ge at 2.02–2.07 Å, 0.0 μB", "r²SCAN in the perfect crystal": "4 Ge at 2.13–2.14 Å, 0.0 μB", "binding_eV": {"r²SCAN": 2.02, "HSE06": 2.14}}, "0": {"r²SCAN at the core": "leaves electrons in a band", "r²SCAN in the perfect crystal": "4 Ge at 2.12–2.15 Å, 1.0 μB"}, "−1": {"r²SCAN at the core": "leaves electrons in a band", "r²SCAN in the perfect crystal": "3 Ge at 1.94 Å, 0.0 μB"}, "−3": {"r²SCAN at the core": "not calculated", "r²SCAN in the perfect crystal": "leaves electrons in a band"}}, "charge_levels": {"about": "Transitions between the charges that count, in eV above the perfect crystal's valence edge, so with no shallow, hydrogen-like ones. HSE06 has only the charges that r²SCAN makes stable in or near its gap, at the core or in the crystal. The core's are given only within the window in which the clean core stays neutral, as judged by the clean array's bands and by opening a bond to trap two carriers.", "HSE06": {"crystal's_gap": 0.77, "in_the_perfect_crystal": {"+1/0": 0.34, "0/−1": 0.36}, "window": [0.05, 0.14], "at_the_core": "none found", "binding_eV_with_the_Fermi_level_at_the_window's_ends": [2.14, 2.14]}}, "by_place": {"about": "r²SCAN's binding at each unlike place that it relaxed, with the charge +1 there and in the perfect crystal. It leaves out 2 where the defect didn't hold that charge or the other dislocation changed, which may be lower. ", "columns": ["x from the core's middle (Å)", "y", "the clean site's volume (% over the crystal's)", "nearest atoms", "binding (eV)"], "rows": [[0.0, 4.5, -10.7, "4 Ge at 2.02–2.07 Å", 2.02], [1.7, 3.0, -6.7, "4 Ge at 2.00–2.13 Å", 1.39], [10.1, -7.6, 0.1, "4 Ge at 2.07–2.15 Å", 0.07, "between the dislocations"]]}, "structures_in_r²SCAN": {"about": "Of the main states. Atoms are given in Å from the guest, with z along the line, and at the core y normal to {001}. The crystal's nearest neighbours are 2.46 Å apart. A Löwdin charge depends on its basis, and suits only a comparison of the two places.", "clean_core": {"period_ang": 4.02, "in_8.03_ang_of_line": {"rings_of_3_4_5_or_7_atoms": {"5": 4, "7": 4}, "atoms_without_their_four_usual_neighbours": {}}, "shortest_and_longest_bonds_ang": {"Ge–Ge": [2.37, 2.69]}, "least_and_greatest_bond_angle_deg": [97, 129]}, "at_the_core": {"ang_from_the_core's_middle": 4.5, "side": "the extra half-plane's (compressed)", "clean_site's_Voronoi_volume_percent_over_the_crystal's": -10.7, "clean_site's_neighbours": {"Ge": 4}, "electron's_potential_energy_at_the_clean_site_over_the_far_atoms'_eV": 0.43, "nearest_atoms": "4 Ge at 2.02–2.07 Å", "ang_off_its_site": 0.06, "host_atoms_that_moved_over_0.3_bonds": 0, "Lowdin_charge_e": -0.66, "moment_added_to_the_cell_muB": 0.0, "charge_correction_eV": 0.05, "atoms": ["N 0.00 0.00 0.00", "Ge 1.56 -1.28 0.00", "Ge -1.57 -1.28 0.00", "Ge 0.00 1.16 1.72", "Ge 0.00 1.16 -1.72", "Ge 1.23 -2.72 -1.98", "Ge 1.23 -2.72 1.98", "Ge -1.23 -2.73 -1.98", "Ge -1.23 -2.72 1.98", "Ge 3.70 -0.14 0.00", "Ge -3.70 -0.14 0.00", "Ge 1.96 2.57 1.93", "Ge -1.96 2.57 -1.93", "Ge -1.96 2.57 1.93", "Ge 1.96 2.57 -1.93", "Ge 0.00 0.05 -3.91", "Ge 0.00 0.05 3.91"]}, "in_the_perfect_crystal": {"nearest_atoms": "4 Ge at 2.13–2.14 Å", "ang_off_its_site": 0.0, "host_atoms_that_moved_over_0.3_bonds": 0, "Lowdin_charge_e": -0.63, "moment_added_to_the_cell_muB": 0.0, "charge_correction_eV": 0.04, "atoms": ["N 0.00 0.00 0.00", "Ge 0.00 2.13 0.00", "Ge -2.01 -0.71 0.00", "Ge 1.00 -0.71 1.74", "Ge 1.01 -0.71 -1.75", "Ge -1.14 3.18 1.98", "Ge -1.14 3.18 -1.98", "Ge 1.11 -3.22 1.94", "Ge -3.38 0.02 1.98", "Ge 3.40 0.02 1.94", "Ge -3.38 0.02 -1.98", "Ge 2.29 3.18 0.00", "Ge -2.24 -3.22 0.00", "Ge 1.12 -3.22 -1.94", "Ge 3.41 0.02 -1.94", "Ge -0.03 0.02 3.93", "Ge -0.02 0.02 -3.93"]}}, "notes_on_the_results": {"doubts": ["In r²SCAN the clean cell would itself take up charge at that Fermi level, so the neutral line isn't the true reference there.", "Our DFT code warned of gap_may_close in HSE06 and the dielectric-dependent r²SCAN hybrid.", "So whatever happens over about 5 Å from a core may owe more to the cell than to a lone dislocation."]}, "run_times": ["r²SCAN relaxation of the host alone in the dipole's cell, with a search for lower electronic states, in our DFT code (560 atoms): 370 s on 32 vCPUs (AMD EPYC).", "a search of a defect's sites and shapes, with the learned potential PET-MAD, 2 runs (560 to 576 atoms): 200 to 235 s each on 16 vCPUs (AMD EPYC).", "r²SCAN relaxation of the defect in the dipole's cell, with a search for lower electronic states, in our DFT code, 7 runs (560 atoms): 28 to 71 s each on one H100.", "relaxations with a learned potential, and not DFT, 7 runs (560 to 576 atoms): 5 to 8 s each on one shared H100.", "HSE06 single point of the defect in the dipole's cell, with a search for lower electronic states, in our DFT code (560 atoms): 49 s on one H100.", "HSE06 single point of the host alone in the dipole's cell, with a search for lower electronic states, in our DFT code (560 atoms): 45 s on one H200.", "r²SCAN relaxation of carriers that the clean core traps, in the dipole's cell, with a search for lower electronic states, in our DFT code, 2 runs (560 atoms): 383 to 656 s each on 32 vCPUs (AMD EPYC).", "dielectric-dependent r²SCAN hybrid single point of the defect in the dipole's cell, with a search for lower electronic states, in our DFT code (560 atoms): 64 s on one H100.", "dielectric-dependent r²SCAN hybrid single point of the host alone in the dipole's cell, with a search for lower electronic states, in our DFT code (560 atoms): 55 s on one H200.", "r²SCAN relaxation of the host alone in the perfect supercell, with a search for lower electronic states, in our DFT code (576 atoms): 359 s on 32 vCPUs (AMD EPYC).", "r²SCAN relaxation of the defect in the perfect supercell, with a search for lower electronic states, in our DFT code, 9 runs (576 atoms): 29 to 76 s each on one H100.", "HSE06 single point of the defect in the perfect supercell, with a search for lower electronic states, in our DFT code, 3 runs (576 atoms): 48 to 54 s each on one H100.", "HSE06 single point of the host alone in the perfect supercell, with a search for lower electronic states, in our DFT code (576 atoms): 46 s on one H200.", "dielectric-dependent r²SCAN hybrid single point of the defect in the perfect supercell, with a search for lower electronic states, in our DFT code (576 atoms): 64 s on one H100.", "dielectric-dependent r²SCAN hybrid single point of the host alone in the perfect supercell, with a search for lower electronic states, in our DFT code (576 atoms): 62 s on one H200."]}